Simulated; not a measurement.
{"formula": "NaDySe2", "space_group": "R-3m", "property": "point defect", "of": {"defect": "Na vacancy"}, "method": {"name": "HSE06 supercell at one k-point, with the atoms held where r²SCAN+rVV10 left them after a search in PBEsol, and corrected for its size", "program": "VASP 6.6.1, with our DFT code for the band gap and the permittivities, and pydefect 0.10.1 for the correction"}, "notes": ["Charges from +1 to −1 were calculated, in a supercell of 48 atoms whose images lie 11.0 Å apart. There, at one mean-value k-point, away from Γ, VASP relaxed eight defect structures with PBEsol, and then, with r²SCAN+rVV10, the best at each charge that the defect held. A relaxation stops, often at its first step in the second functional, once it is predicted to gain under 4 meV more in the first or 8 meV in the second, and that gain is counted. One that runs out of steps may have up to 50 meV left. The size correction (after Kumagai and Oba) uses a static permittivity of 8.8 to 15.2 by axis.", "The remaining notes are on the crystal's structure and ground state.", "Dy is calculated as trivalent, with its 4f electrons held in the core, so their moment and levels are left out. Its PAW file is pslibrary's, regenerated with an added f projector that was set by agreement with VASP.", "The gap in r²SCAN+rVV10 is usually too narrow, but the 4f levels that are left out, above all Pr's and Tb's, can really lie inside a wide gap, and make the real one narrower still."], "caution": "Some of these results are doubtful; see the notes after them.", "structure": {"cell": {"a": 4.103, "c": 20.584}, "sites": [["Na", "3a", 0, 0, 0], ["Dy", "3b", 0, 0, 0.5], ["Se", "6c", 0, 0, 0.2442]], "relaxed_in": "r²SCAN+rVV10", "starting_structure": "a calculated one from the Materials Project"}, "values": {"host_band_gap_eV": 2.62, "stable_charges": [0, -1], "further_charges_may_be_stable": true, "transition_levels": [{"charges": "0/-1", "above_valence_band_eV": 0.06, "below_conduction_band_eV": 2.56, "kind": "shallow acceptor"}]}, "ground_state": {"method": "r²SCAN+rVV10", "program": "our DFT code", "energy_above_hull_meV_per_atom": 0, "magnetic_order_without_4f_moments": "none"}, "notes_on_the_results": {"notes": ["VASP then ran HSE06 on three of the defect's structures and on the perfect cell, with the atoms held. Those are the states that were stable in r²SCAN or might become so, and the hybrid hasn't tested any other charge. The valence-band top is the perfect cell's highest level, moved by r²SCAN's step from its k-point to the true top, and the gap of 2.6 eV is HSE06's by our DFT code. The 4f electrons of Dy are held in the core, so any band edge, level or trapping that they would bring is left out.", "As the Fermi level rises through the gap, the defect's charge goes from 0 to −1. (0/−1) is shallow: no deeper state of its hole was found, and a hydrogen-like model with a calculated band mass of 0.68 free-electron masses binds it by roughly 0.058 eV. No positive state was found to be stable in the gap (though +1 misses by under 0.01 eV).", "Counting from the valence-band top, the study from r²SCAN+rVV10's energies, in the same gap, has (0/−1) shallow, about 0.058 eV from the valence-band top by a hydrogen-like model.", "At a charge of −1, its 6 nearest Se (at first 3.00 Å away) move about 0.05 Å outwards.", "In HSE06 some of the charge is in a band at a charge of 0, so that state is left out.", "These further numbers aren't settled. A state at a charge of 0 isn't counted, since some of the charge is in a band. If it is counted, then by HSE06's own states, at +1, 0 and −1, (0/−1) lies 0.15 eV above the valence-band top. The energy of so spread a hole depends on the cell. At its one k-point, the perfect crystal's highest filled level lies 0.13 eV below the valence-band top, and the hole gains up to 0.11 eV by exchange with itself.", "The study in r²SCAN has these doubts, which the hybrid hasn't tested. With the Fermi level at the valence-band top, Dy on Na's site and a distant vacancy of Dy together cost 0.8 eV less, so there this vacancy may turn into such a pair.", "A shallow level's depth isn't the hybrid's own, since the model takes its mass and permittivity from the study in r²SCAN. HSE06 often makes so wide a gap too narrow, by a few tenths of an eV or, in the widest, by over 2 eV, so levels may lie further from one edge or both than is given, and one just inside the true gap may be missed."], "on_the_method": {"known_error": "This sort of defect wasn't checked systematically, but donors' levels deeper than 0.1 eV were 0.3 eV from measured ones on average, and anion vacancies' 0.5 eV."}}, "run_times": {"this_property": ["Our DFT code, r²SCAN single point, 2 runs (4 atoms): 6 s (108 k-points) and 8 s (400 k-points) on 4 vCPUs (AMD EPYC).", "Our DFT code, r²SCAN single point with band energies, 3 runs (4 atoms): from 6 s (108 k-points, bands at 8 k-points) to 7 s (196 k-points, bands at 4 k-points) on 4 vCPUs (AMD EPYC), summing to 20 s.", "Our DFT code, HSE06 single point (4 atoms, 108 k-points): 13 s on 16 vCPUs (AMD EPYC).", "Our DFT code, r²SCAN DFPT Γ-point phonons, permittivity and Born charges with their ground state (4 atoms, 108 k-points, 864-point k-mesh for the field's response in a reduced basis, 1,176-point k-mesh for the sum of the electric susceptibility): 4.5 min on 4 vCPUs (AMD EPYC).", "pydefect, finite-size charge corrections, 13 runs: 2 to 4 s each on 4 vCPUs, summing to 36 s.", "Its runs, timed or not, include those on the perfect crystal, and the semilocal search for the defect's structures."]}}